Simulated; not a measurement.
{"formula": "CaLaAgTe3", "space_group": "P2_1/m", "property": "point defect", "of": {"defect": "La on Ca's site"}, "method": {"name": "r²SCAN+rVV10 supercell at one k-point, searched from several starting structures in PBEsol, corrected for its size, and set against HSE06's band edges", "program": "VASP 6.6.1, with our DFT code for the band edges and the permittivity, and pydefect 0.10.1 for the correction"}, "notes": ["Charges from +1 to −1 were calculated, in a supercell of 48 atoms whose images lie 11.7 Å apart. There, at one mean-value k-point, away from Γ, VASP relaxed ten defect structures with PBEsol, and then, with r²SCAN+rVV10, the best at each charge that the defect held. A relaxation stops, often at its first step in the second functional, once it is predicted to gain under 4 meV more in the first or 8 meV in the second, and that gain is counted. One that runs out of steps may have up to 50 meV left. The size correction (after Kumagai and Oba) uses a static permittivity of 12.6 to 17.5 by axis.", "Only the nearest neighbours are listed, so longer bonds may be left out.", "The remaining notes are on the crystal's structure and ground state.", "r²SCAN+rVV10 puts Cu's and Ag's filled d levels too high, so such a compound's gap is typically 0.6 to 1.1 eV too narrow, and can close.", "With spin–orbit coupling a gap in r²SCAN+rVV10 is usually too narrow, so it needn't be nearer the real one than the gap without."], "values": {"host_band_gap_eV": 1.25, "stable_charges": [1, 0], "transition_levels": [{"charges": "+1/0", "above_valence_band_eV": 1.23, "below_conduction_band_eV": 0.02, "kind": "shallow donor"}], "formation_energy_with_fermi_level_at_valence_band_top_eV": {"+1": -0.51, "0": 0.72}, "formation_energy_with_fermi_level_in_mid_gap_eV": 0.12, "growth_for_these_energies": {"favours_the_defect": "most", "chemical_potentials_from_elements_at_0_K_eV": {"La": -4.22, "Ca": -3.5}, "in_equilibrium_with": ["the phases into which the crystal would decompose, in its place", "solid CaTe from the Materials Project", "solid LaTe₂ from the Materials Project", "solid La₆Te₁₁ from our own calculations"]}, "opposite_growth": {"chemical_potentials_from_elements_at_0_K_eV": {"La": -4.44, "Ca": -3.61}, "in_equilibrium_with": ["the phases into which the crystal would decompose, in its place", "elemental Ag", "solid CaTe from the Materials Project", "solid LaTe₂ from the Materials Project", "solid Ag₂Te from the Materials Project"], "adds_to_formation_energy_eV": 0.11}}, "structure": {"cell": {"a": 8.944, "b": 4.37, "c": 9.805, "beta": 102.97}, "sites": [["Ag", "2e", 0.0803, 0.25, 0.0794], ["Ca", "2e", 0.6685, 0.25, 0.6651], ["La", "2e", 0.1865, 0.25, 0.7419], ["Te", "2e", 0.0867, 0.25, 0.3697], ["Te", "2e", 0.5815, 0.25, 0.3374], ["Te", "2e", 0.7459, 0.25, 0.9963]], "relaxed_in": "r²SCAN+rVV10", "starting_structure": "a calculated one from the Alexandria database"}, "ground_state": {"method": "r²SCAN+rVV10", "program": "our DFT code", "energy_above_hull_meV_per_atom": 21, "magnetic_order": "none"}, "notes_on_the_results": {"notes": ["Aligned by the mean electrostatic potential, HSE06's valence-band top lies 0.23 eV below r²SCAN+rVV10's, and its conduction-band bottom 0.07 eV above r²SCAN+rVV10's, whose gap is 0.95 eV with the supercell's settings. These values leave out spin–orbit coupling, which narrows the ground state's gap by 0.20 eV. Unless it is said below, a deep level stays put while those edges move, so its depth changes by that edge's shift.", "The level (+1/0) is shallow: no deeper state of its electron was found by a search that began in PBEsol, and a hydrogen-like model with a calculated band mass of 0.41 free-electron masses binds it by roughly 0.025 eV.", "At a charge of +1, it has 6 Te at 3.14 to 3.19 Å and 2 Ag at 3.67 Å, where Ca had 6 Te at 3.12 to 3.17 Å and 2 Ag at 3.68 Å.", "These energies put the crystal 21 meV per atom above its competing phases of other formulas, which is within the functional's error, so it is taken as level with them, which narrows the chemical potentials' range or fixes them.", "Where La has a partly filled d or f shell, its levels are less sure, since r²SCAN misplaces such a shell. Much of the conduction-band bottom lies on La, whose 4f levels r²SCAN+rVV10 misplaces, so the defect's levels are less sure than usual. At a charge of −1 the extra electrons spread widely from each of the search's usual starting structures that settled in PBEsol, whose conduction band lies too low. So four distorted starting structures were relaxed again at a k-point where that band lies 0.46 eV higher. None gave a settled structure with those electrons localised in the gap. A DX centre isn't ruled out.", "With the Fermi level less than 0.51 eV above the valence-band top its energy is below zero, so it would form until it had pushed the Fermi level back."], "on_the_method": {"known_error": "This sort of defect wasn't checked systematically, but donors' levels deeper than 0.1 eV were 0.4 eV from measured ones on average, and anion vacancies' 0.6 eV; formation energies were 0.5 eV off for Schottky and Frenkel pairs, nearly all in halides, and a like calculation of neutral oxygen vacancies was 0.8 eV off."}}, "run_times": {"this_property": ["Our DFT code, r²SCAN single point, 2 runs (12 atoms): 14 s (24 k-points) and 23 s (100 k-points) on 4 vCPUs (AMD EPYC).", "Our DFT code, r²SCAN single point with band energies, 2 runs (12 atoms, 72 k-points): 11 s (bands at 33 k-points) and 19 s (bands at 124 k-points) on 16 vCPUs (AMD EPYC).", "Our DFT code, r²SCAN single point with band energies, 2 runs (12 atoms): 15 s (48 k-points, bands at 4 k-points) and 20 s (72 k-points, bands at 22 k-points) on 4 vCPUs.", "Our DFT code, HSE06 single point with band energies (12 atoms, 48 k-points, bands at 3 k-points): 2.3 min on 32 vCPUs (Intel Xeon).", "Our DFT code, HSE06 single point (12 atoms, 48 k-points): 97 s on 32 vCPUs (Intel Xeon).", "Our DFT code, r²SCAN DFPT Γ-point phonons, permittivity and Born charges with their ground state (12 atoms, 72 k-points, further k-points of its own for the field's response): 1.9 min on 16 vCPUs (AMD EPYC).", "pydefect, finite-size charge corrections, 9 runs: 2 s each on 4 vCPUs (AMD EPYC), summing to 18 s.", "Its runs, timed or not, include those on the perfect crystal, and any on an element, but not those behind its hull of competing phases."]}}